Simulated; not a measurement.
{"formula": "RbCeCuSe3", "space_group": "Cmcm", "property": "relaxed structure and formation energy", "method": {"name": "r²SCAN+rVV10", "program": "dft", "known_error": "On compounds with a large volume per atom in our tests, it missed measured formation enthalpies by 0.06 eV per atom and volumes by 1.7% on average. Its competing phases and elements may have used any of our builds. Put on one zero, their energies agreed within 0.13 meV per atom in nine of ten, but about one magnetic run in fifty ended in another state."}, "notes": ["A learned potential took the relaxation's first steps, and DFT finished it. No distortion of lower symmetry was looked for, except any that an order of spins or orbitals brings, so the crystal may be unstable against one.", "The hull is built from a list of measured and predicted phases of these elements, in the same method. Most of those were relaxed by a learned potential and then loosely by DFT, which in a few left the potential's cell as it was.", "In our tests the cohesive energies of 22 transition metals missed by 0.4 eV per atom on average, and a compound carries its elements' errors in proportion.", "A label such as Se1 counts that element's sites, in the structure's order.", "The formation energy is relative to bcc Rb, fcc Ce, fcc Cu and trigonal Se.", "Our list of phases has no other structure of this formula, so none was compared.", "r²SCAN leaves the 4f electron of trivalent Ce at the Fermi level, which can make an insulator a metal. A partly filled 4f shell has several states in r²SCAN, and a calculation can end in one that is up to 0.1 eV per atom above the lowest.", "r²SCAN+rVV10 puts Cu's and Ag's filled d levels too high, so such a compound's gap is typically 0.6 to 1.1 eV too narrow, and can close."], "caution": "Some of these results are doubtful; see the notes after them.", "values": {"formation_energy_eV_per_atom": -1.474, "energy_above_hull_meV_per_atom": 0, "cohesive_energy_eV_per_atom": 4.38, "band_gap_eV": 0.8, "gap_is_direct": true, "least_direct_gap_eV": 0.8, "density_g_per_cm3": 5.29, "volume_Å3_per_atom": 27.54, "magnetic_order": "none", "dimensions_of_bonding": 3, "is_polar": false, "nearest_neighbours_Å": {"Cu–Se": 2.42, "Ce–Se": 2.83, "Rb–Se": 3.41}, "neighbours": {"Rb": "8 Se (2 at 3.41, 4 at 3.49 and 2 at 3.79 Å)", "Ce": "6 Se (2 at 2.83 and 4 at 2.86 Å) and 4 Cu at 3.44 Å [CeSe₆ octahedron, angles 87 to 93°]", "Cu": "4 Se (2 at 2.42 and 2 at 2.50 Å) and 4 Ce at 3.44 Å [CuSe₄ tetrahedron]", "Se1": "2 Cu at 2.50 Å (112° apart), 2 Ce at 2.83 Å and 2 Rb at 3.41 Å", "Se2": "1 Cu at 2.42 Å, 2 Ce at 2.86 Å and 3 Rb (2 at 3.49 and 1 at 3.79 Å)"}, "shortest_distances_of_other_pairs_Å": {"Rb–Cu": 3.89}, "lowest_mixture_of_other_formulas": [{"formula": "RbCe2CuSe4", "space_group": "Cmcm", "share_of_atoms": 0.333, "formation_energy_eV_per_atom": -1.758, "structure_is_by_analogy": true}, {"formula": "RbCu2Se2", "space_group": "I4/mmm", "share_of_atoms": 0.312, "formation_energy_eV_per_atom": -0.65, "structure_is_by_analogy": true}, {"formula": "RbCe2Se6", "space_group": "Immm", "share_of_atoms": 0.188, "formation_energy_eV_per_atom": -1.583, "structure_is_by_analogy": true}, {"formula": "RbCeSe2", "space_group": "R-3m", "share_of_atoms": 0.167, "formation_energy_eV_per_atom": -2.017, "structure_is_from": "the Materials Project"}], "energy_above_that_mixture_meV_per_atom": -52}, "structure": {"cell": {"a": 4.15, "b": 14.789, "c": 10.767}, "sites": [["Rb", "4c", 0, 0.2571, 0.25], ["Ce", "4a", 0, 0, 0], ["Cu", "4c", 0, 0.5346, 0.25], ["Se", "4c", 0, 0.9398, 0.25], ["Se", "8f", 0, 0.3752, 0.5626]], "relaxed_in": "r²SCAN+rVV10", "before_relaxation": {"source": "a calculated one from the Alexandria database", "space_group": "Cmcm", "cell": {"a": 4.194, "b": 15.329, "c": 10.865}, "sites": [["Rb", "4c", 0, 0.2556, 0.25], ["Ce", "4a", 0, 0, 0], ["Cu", "4c", 0, 0.5308, 0.25], ["Se", "4c", 0, 0.9392, 0.25], ["Se", "8f", 0, 0.3799, 0.5638]]}}, "notes_on_the_results": {"notes": ["Through its 6 Se, Ce shares edges with 2 Ce and 4 Cu, and corners with 2 Ce (Ce–Se–Ce 143°). Through its 4 Se, Cu shares edges with 4 Ce, and corners with 2 Cu (Cu–Se–Cu 112°). That count leaves out Rb.", "The relaxed crystal is itself among the listed phases, one from Alexandria.", "No moments survive from a start with parallel spins.", "The band gap is direct, at the zone-boundary point k = (0, 1, 0). The valence bands are as high at Γ, to within 0.01 eV. Here k is in the reciprocal axes of the conventional cell.", "Its Ce comes out tetravalent, with no moment, which is doubtful in a compound without N, O, F or Cl: in our tests Ce was trivalent in all 30 such compounds that had a gap and a measured structure, though most of their formulas ask for that. So the real crystal, if it exists, may have moments on Ce, and then a narrower gap or none, whatever the method's usual error."]}, "run_times": {"relaxation_and_ground_state": ["The learned potential PET-MAD, first guess at the structure, which DFT may not use (12 atoms): 14 s on 4 vCPUs (AMD EPYC).", "r²SCAN+rVV10 single point, 3 runs (12 atoms): from 12 s (48 k-points, spin-polarised) to 29 s (160 k-points) on 4 vCPUs, summing to 62 s.", "r²SCAN+rVV10 relaxation (12 atoms, 81 k-points, 5 steps): 31 s on 4 vCPUs (AMD EPYC).", "r²SCAN+rVV10 single point with band energies, 2 runs (12 atoms, 96 k-points): 18 s (bands at 8 k-points) and 50 s (bands at 99 k-points) on 4 vCPUs.", "Together these used 12 vCPU-minutes."]}}